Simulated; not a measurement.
{"formula": "Sr2EuTl3", "space_group": "P4/mmm", "property": "relaxed structure and formation energy", "method": {"name": "r²SCAN", "program": "our DFT code", "known_error": "On alloys and other crystals with few anions or none in our tests, it missed measured formation enthalpies by 0.05 eV per atom and volumes by 1.5% on average. Its competing phases and elements may have used any of our builds. Put on one zero, their energies agreed within 0.13 meV per atom in nine of ten, but about one magnetic run in fifty ended in another state."}, "notes": ["A learned potential took the relaxation's first steps, and DFT finished it. No distortion of lower symmetry was looked for, except any that an order of spins or orbitals brings, so the crystal may be unstable against one.", "The values with spin–orbit coupling rest on a further run, with no atom moved and the spins started along c. All the others leave it out. In our tests on six compounds, our DFT code and VASP differed by 0.01 eV per atom on average in the coupling's effect on the formation energy.", "The hull is built from a list of measured and predicted phases of these elements, in the same method. Most of those were relaxed by a learned potential and then loosely by DFT, which in a few left the potential's cell as it was.", "Without spin–orbit coupling, which lowers free atoms of Tl, Pb, Bi and Po, the cohesive energy is too high.", "The states at the Fermi level are averaged over about 0.1 eV.", "A label such as Tl1 counts that element's sites, in the structure's order.", "Our list of phases has no other structure of this formula, so none was compared.", "r²SCAN puts Eu's filled 4f levels too high, which narrows the gap of a compound of divalent Eu or closes it, and its volume can be 5% too small.", "r²SCAN can choose the wrong magnetic order in a metal."], "structure": {"cell": {"a": 4.024, "c": 12.111}, "sites": [["Sr", "2g", 0, 0, 0.3295], ["Eu", "1a", 0, 0, 0], ["Tl", "1d", 0.5, 0.5, 0.5], ["Tl", "2h", 0.5, 0.5, 0.1586]], "relaxed_in": "r²SCAN", "before_relaxation": {"source": "a guess, made by putting other elements into another crystal's structure, and relaxing or resizing it with learned potentials", "space_group": "P4/mmm", "cell": {"a": 4.028, "c": 12.043}, "sites": [["Sr", "2g", 0, 0, 0.33], ["Eu", "1a", 0, 0, 0], ["Tl", "1d", 0.5, 0.5, 0.5], ["Tl", "2h", 0.5, 0.5, 0.1571]]}}, "values": {"formation_energy_eV_per_atom": -0.521, "energy_above_hull_meV_per_atom": 2, "cohesive_energy_eV_per_atom": 2.52, "band_gap_eV": 0.0, "states_at_fermi_level_per_eV_per_atom": 0.58, "unenhanced_sommerfeld_coefficient_mJ_per_K2_per_mol_of_atoms": 1.38, "density_g_per_cm3": 7.96, "volume_Å3_per_atom": 32.68, "magnetic_order": "antiferromagnetic", "kind_of_order_is_decided_in_this_method": true, "net_moment_μB_per_formula_unit": 0.0, "formation_energy_with_spin_orbit_eV_per_atom": -0.575, "band_gap_with_spin_orbit_eV": 0.0, "states_at_fermi_level_with_spin_orbit_per_eV_per_atom": 0.6, "dimensions_of_bonding": 3, "is_polar": false, "nearest_neighbours_Å": {"Eu–Tl": 3.43, "Sr–Tl": 3.52}, "neighbours": {"Sr": "8 Tl at 3.52 Å, 1 Eu at 3.99 Å and 5 Sr (4 at 4.02 and 1 at 4.13 Å)", "Eu": "8 Tl at 3.43 Å, 2 Sr at 3.99 Å and 4 Eu at 4.02 Å", "Tl1": "8 Sr at 3.52 Å", "Tl2": "4 Eu at 3.43 Å and 4 Sr at 3.52 Å"}, "shortest_distances_of_other_pairs_Å": {"Tl–Tl": 3.84}, "lowest_mixture_of_other_formulas": [{"formula": "SrEuTl2", "space_group": "P4/mmm", "share_of_atoms": 0.667, "formation_energy_eV_per_atom": -0.526, "structure_is_from": "OQMD"}, {"formula": "SrTl", "space_group": "Pm-3m", "share_of_atoms": 0.333, "formation_energy_eV_per_atom": -0.518, "structure_is_from": "the Materials Project"}], "energy_above_that_mixture_meV_per_atom": 2}, "notes_on_the_results": {"notes": ["The formation energy is relative to fcc Sr (ferromagnetic in r²SCAN, unlike the real metal; the moments lower that metal by about 8 meV per Sr atom), distorted bcc Eu (antiferromagnetic in r²SCAN) and hcp Tl.", "The relaxed crystal is itself among the listed phases, one built by analogy with a form of Sr₂CaTl₃."]}, "run_times": {"relaxation_and_ground_state": ["The learned potential PET-OMat, first guess at the structure, which DFT may not use (6 atoms): 10 s on 4 vCPUs (AMD EPYC).", "Our DFT code, r²SCAN single point, 7 runs (spin-polarised): from 5 s (6 atoms, 50 k-points) to 12 s (6 atoms, 432 k-points) on 4 vCPUs (AMD EPYC), summing to 68 s.", "Our DFT code, r²SCAN single point, 3 runs (12 atoms, spin-polarised): from 8 s to 14 s (both of those: 128 k-points, light settings) on 16 vCPUs, summing to 33 s.", "Our DFT code, r²SCAN relaxation (6 atoms, 196 k-points, spin-polarised, 6 steps): 7 s on 16 vCPUs (AMD EPYC).", "Our DFT code, r²SCAN single point with band energies (12 atoms, 216 k-points, bands at 126 k-points, spin-polarised): 16 s on 16 vCPUs (AMD EPYC).", "Our DFT code, r²SCAN single point with density of states (12 atoms, 48 k-points, 384-point k-mesh for the density of states, spin-polarised): 25 s on 16 vCPUs (Intel Xeon).", "Our DFT code, r²SCAN+SOC single point with density of states (12 atoms, 48 k-points, 384-point k-mesh for the density of states): 46 s on 16 vCPUs (AMD EPYC).", "Together these used 39 vCPU-minutes."]}}